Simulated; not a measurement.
{"formula": "SrCF", "space_group": "C2/m", "property": "point defect", "of": {"defect": "Cl on F's site"}, "method": {"name": "r²SCAN supercell at one k-point, searched from several starting structures in PBEsol, corrected for its size, and set against HSE06's band edges", "program": "VASP 6.6.1, with our DFT code for the band edges and the permittivity, and pydefect 0.10.1 for the correction"}, "notes": ["Charges from +2 to −2 were calculated, in a supercell of 48 atoms whose images lie 9.7 Å apart. There, at one mean-value k-point, away from Γ, VASP relaxed 15 defect structures with PBEsol, and then, with r²SCAN, the best at each charge that the defect held. A relaxation stops, often at its first step in the second functional, once it is predicted to gain under 4 meV more in the first or 8 meV in the second, and that gain is counted. One that runs out of steps may have up to 50 meV left. The size correction (after Kumagai and Oba) uses a static permittivity of 7.3 to 7.4 by axis.", "Cl₂ and F₂ are taken as no richer than at 1000 K and 1 bar, and all else is at 0 K.", "The remaining notes are on the crystal's structure and ground state.", "The gap in r²SCAN is typically 20 to 30% too narrow, by our tests."], "caution": "Some of these results are doubtful; see the notes after them.", "structure": {"cell": {"a": 7.198, "b": 4.097, "c": 7.235, "beta": 95.52}, "sites": [["Sr", "4i", 0.1469, 0, 0.2676], ["C", "4i", 0.453, 0, 0.0682], ["F", "4i", 0.1775, 0, 0.613]], "relaxed_in": "r²SCAN", "starting_structure": "a calculated one from the Alexandria database"}, "values": {"host_band_gap_eV": 5.02, "stable_charges": [0], "transition_levels": [], "formation_energy_with_fermi_level_at_valence_band_top_eV": {"0": 1.12, "-1": 6.26, "-2": 11.69}, "formation_energy_with_fermi_level_in_mid_gap_eV": 1.12, "growth_for_these_energies": {"favours_the_defect": "most", "chemical_potentials_from_elements_at_0_K_eV": {"Cl": -4.33, "F": -6.17}, "in_equilibrium_with": ["the phases into which the crystal would decompose, in its place", "solid Sr₂C₃ from our own calculations", "solid SrF₂ from the Materials Project", "solid Sr₃C₃Cl₂ (structure by analogy)"]}}, "ground_state": {"method": "r²SCAN", "program": "our DFT code", "energy_above_hull_meV_per_atom": 16, "magnetic_order": "none"}, "notes_on_the_results": {"notes": ["Aligned by the mean electrostatic potential, HSE06's valence-band top lies 0.70 eV below r²SCAN's, and its conduction-band bottom 0.34 eV above r²SCAN's, whose gap is 3.97 eV with the supercell's settings. Unless it is said below, a deep level stays put while those edges move, so its depth changes by that edge's shift.", "No negative state was found to be stable in the gap (though the crossing (0/−1) lies only 0.13 eV inside the conduction band).", "At a charge of 0, it has 4 Sr at 2.74 to 2.77 Å, 3 F at 2.96 to 3.00 Å and 1 C at 3.33 Å, where F had 4 Sr at 2.49 to 2.57 Å, 3 F at 2.89 Å and 1 C at 3.29 Å. At a charge of +1 the defect has the localised hole. It is shared by two C that were already bonded, and hold 44% and 40% of its orbital. Their bond stays at 1.25 Å. The first C's 5 bonds to Sr, of 2.75 to 3.19 Å, change by between −0.13 and +0.27 Å.", "These energies put the crystal 16 meV per atom above its competing phases of other formulas, which is within the functional's error, so it is taken as level with them, which narrows the chemical potentials' range or fixes them.", "The following capture's numbers are only for information, and aren't settled, since the energy of one of its two charges isn't. At a charge of +1 the defect can capture an electron from the conduction-band bottom, which frees 4.04 eV. The atoms then move, by 3.5 amu^½ Å in mass-weighted distance, and give 0.86 eV to phonons, so the emission peaks at 3.18 eV. Of that relaxation, 0.42 eV is the correction for the cell's size, mostly for the ions' polarisation beyond it. The motion and its forces are only those within the cell. By the forces that set off that motion, the phonons' mean energy is 30 meV, and so the Huang–Rhys factor is 28. That makes the band 0.38 eV wide at half its height in the cold, and 0.52 eV at 300 K. The two states' parabolas cross 3.0 eV up, which is the classical barrier to capture without light. Any error in HSE06's gap passes into these energies.", "A hole traps itself beside it by 0.98 eV, and in the perfect crystal by 0.85 eV, so the defect hardly binds it, and the energy and levels at a charge of +1 aren't counted.", "These numbers aren't settled, and are only for information. With the Fermi level at the valence-band top, the formation energy came out at 0.14 eV at a charge of +1. A localised carrier's energy is from an orbital of the distorted cell without it, and moves with its band edge from r²SCAN to HSE06. Counted from the valence-band top, the runs put the level (+1/0) at 0.98 eV.", "At a charge of −1 and −2, where it isn't stable, the last carriers may be the band's own, which only so small a cell holds near the defect. An electron that might trap itself beside it wasn't sought. Only the nearest neighbours are listed, so longer bonds may be left out. HSE06 often makes so wide a gap too narrow, by a few tenths of an eV or, in the widest, by over 2 eV, so levels may lie further from one edge or both than is given, and one just inside the true gap may be missed. The edges' error also passes into the formation energies of charged states, and of those with a shallow or localised carrier."], "on_the_method": {"known_error": "This sort of defect wasn't checked systematically, but donors' levels deeper than 0.1 eV were 0.4 eV from measured ones on average, and anion vacancies' 0.6 eV; formation energies were 0.5 eV off for Schottky and Frenkel pairs, nearly all in halides, and a like calculation of neutral oxygen vacancies was 0.8 eV off."}}, "run_times": {"this_property": ["Our DFT code, r²SCAN single point (6 atoms, 96 k-points): 5 s on 4 vCPUs (AMD EPYC).", "Our DFT code, HSE06 single point with band energies (6 atoms, 50 k-points, bands at 2 k-points): 14 s on 16 vCPUs (AMD EPYC).", "Our DFT code, r²SCAN single point with band energies (6 atoms, 192 k-points, bands at 4 k-points): 7 s on 4 vCPUs (AMD EPYC).", "Our DFT code, r²SCAN DFPT Γ-point phonons, permittivity and Born charges with their ground state (6 atoms, 96 k-points, further k-points of its own for the field's response): 11 s on 16 vCPUs (AMD EPYC).", "pydefect, finite-size charge corrections, 28 runs: 2 to 3 s each on 4 vCPUs, summing to 61 s.", "Its runs, timed or not, include those on the perfect crystal, and any on an element, but not those behind its hull of competing phases."]}}